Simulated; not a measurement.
{"formula": "Y6Ru2Al", "space_group": "Immm", "property": "plasma frequency and Fermi velocity", "method": {"name": "r²SCAN", "program": "The DFT code and BoltzTraP2 26.3.1", "known_error": "In our tests on 28 metals, its plasma frequencies missed the measured ones by 13% in the median and were mostly too high, most of all in the magnets Fe and FeSn, at 1.7 and 2.6 times the measured."}, "notes": ["BoltzTraP2 interpolated the bands from 591 irreducible k-points. The sums over the Fermi surface are at 300 K, without spin–orbit coupling. The plasma frequency is Drude's, unscreened. All electrons are taken to have one mean free path λ, which isn't calculated. Correlations that make electrons heavier are left out."], "structure": {"cell": {"a": 9.359, "b": 9.495, "c": 10.36}, "sites": [["Y", "8l", 0, 0.3029, 0.2411], ["Y", "8m", 0.1857, 0, 0.1713], ["Y", "8n", 0.2823, 0.3191, 0], ["Ru", "4g", 0, 0.1836, 0], ["Ru", "4i", 0, 0, 0.3752], ["Al", "2b", 0, 0.5, 0.5], ["Al", "2d", 0.5, 0, 0.5]], "relaxed_in": "r²SCAN", "starting_structure": "a calculated one from the Alexandria database"}, "values": {"plasma_frequency_eV": 1.51, "rms_fermi_velocity_1e5_m_per_s": 1.59, "resistivity_times_mean_free_path_1e-16_ohm_m2": 38.0, "lowest_plasma_frequency_eV": 1.45, "highest_plasma_frequency_eV": 1.62, "resistivity_times_mean_free_path_along_best_axis_1e-16_ohm_m2": 33.5, "resistivity_times_mean_free_path_along_worst_axis_1e-16_ohm_m2": 41.1}, "ground_state": {"method": "r²SCAN", "program": "dft", "energy_above_hull_meV_per_atom": 22, "magnetic_order": "none"}, "notes_on_the_results": {"notes": ["The plasma frequency is 1.62 eV along a, 1.46 along b and 1.45 along c, with a root mean square of 1.51. On their own k-mesh, these sums have 0.88 states per eV and atom at the Fermi level.", "The resistivity times λ is 33.5 × 10⁻¹⁶ Ω m² along a, 40.3 along c and 41.1 along b, with a harmonic mean of 38.0."]}, "run_times": {"this_property": ["r²SCAN single point with band energies, 7 runs (18 atoms, 108 k-points): from 14 s (bands at 38 k-points) to 96 s (bands at 320 k-points) on 16 vCPUs, summing to 5.6 min.", "BoltzTraP2, band interpolation and Boltzmann transport, 4 runs (18 atoms, 9 bands): from 2 s (89 irreducible k-points) to 5 s (38 irreducible k-points) on 4 vCPUs (Intel Xeon), summing to 13 s.", "Together these used 90 vCPU-minutes."]}}